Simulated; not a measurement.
{"formula": "Bi2O3(SeO4)", "space_group": "P1", "property": "band gap", "method": {"name": "HSE06, without phonons or spin–orbit coupling, but for the values that name the coupling", "program": "dft", "known_error": "We have no test on such magnets, and in our tests on 44 magnetic insulators of 3d metals HSE06 missed the measured gap by 0.7 eV on average."}, "notes": ["The least direct gap is taken within one spin.", "That is with the moments along c, and is only an estimate, since a magnet's band edges may be other states in the two methods.", "Coordinates of k are in the reciprocal axes of the conventional cell.", "The remaining notes are on the crystal's structure and ground state.", "r²SCAN can choose the wrong magnetic order, or give one to a crystal that really has none."], "caution": "The crystal's structure or ground state is in some doubt; see the notes after the results.", "values": {"band_gap_eV": 1.66, "gap_type": "indirect", "valence_top_at": "zone-boundary point k = (0, 0.5, 0)", "conduction_bottom_at": "zone-boundary point k = (0.5, 0, −0.5)", "least_direct_gap_eV": 1.84, "least_direct_gap_at": "zone-boundary point k = (0, 0, 0.5)", "band_gap_with_spin_orbit_eV": 1.63, "sizes_of_the_largest_moments_within_atomic_spheres_μB": {"O": 0.68}}, "structure": {"cell": {"a": 5.902, "b": 8.002, "c": 12.654, "alpha": 89.99, "beta": 90, "gamma": 77.17}, "sites": [["Bi", "1a", 0, 0, 0], ["Bi", "1a", 0.0547, 0.2858, 0.2572], ["Bi", "1a", 0.1538, 0.6873, 0.7573], ["Bi", "1a", 0.2127, 0.9711, 0.4995], ["Bi", "1a", 0.5076, 0.9957, 0.735], ["Bi", "1a", 0.5641, 0.3025, 0.4725], ["Bi", "1a", 0.6445, 0.6706, 0.9725], ["Bi", "1a", 0.7015, 0.9767, 0.2348], ["Se", "1a", 0.3519, 0.3005, 0.9511], ["Se", "1a", 0.4114, 0.6257, 0.2307], ["Se", "1a", 0.7993, 0.3457, 0.7308], ["Se", "1a", 0.8584, 0.6722, 0.4507], ["O", "1a", 0.0338, 0.3225, 0.6574], ["O", "1a", 0.0804, 0.6677, 0.5286], ["O", "1a", 0.1312, 0.3017, 0.0293], ["O", "1a", 0.178, 0.6491, 0.1562], ["O", "1a", 0.2267, 0.9078, 0.6715], ["O", "1a", 0.2951, 0.1791, 0.8478], ["O", "1a", 0.3074, 0.1627, 0.3751], ["O", "1a", 0.3079, 0.8096, 0.0436], ["O", "1a", 0.35, 0.4949, 0.9076], ["O", "1a", 0.3598, 0.51, 0.3308], ["O", "1a", 0.418, 0.1702, 0.2008], ["O", "1a", 0.4195, 0.8202, 0.8491], ["O", "1a", 0.4439, 0.8166, 0.2801], ["O", "1a", 0.4594, 0.1013, 0.5802], ["O", "1a", 0.5615, 0.4323, 0.666], ["O", "1a", 0.6027, 0.2213, 0.0044], ["O", "1a", 0.6091, 0.752, 0.5052], ["O", "1a", 0.6496, 0.5386, 0.1664], ["O", "1a", 0.7533, 0.8698, 0.0804], ["O", "1a", 0.7676, 0.1535, 0.7789], ["O", "1a", 0.7882, 0.1529, 0.3489], ["O", "1a", 0.7898, 0.8003, 0.7007], ["O", "1a", 0.8475, 0.4609, 0.8318], ["O", "1a", 0.8553, 0.4798, 0.4055], ["O", "1a", 0.9009, 0.8105, 0.8749], ["O", "1a", 0.9082, 0.1681, 0.5385], ["O", "1a", 0.9155, 0.795, 0.3481], ["O", "1a", 0.9811, 0.0658, 0.1714]], "relaxed_in": "r²SCAN", "starting_structure": "a calculated one from the Materials Project"}, "ground_state": {"method": "r²SCAN", "program": "dft", "energy_above_hull_meV_per_atom": 201, "band_gap_eV": 0.9, "band_gap_with_spin_orbit_eV": 0.87, "magnetic_order": "ferrimagnetic", "kind_of_order_is_decided_in_this_method": false}, "notes_on_the_results": {"notes": ["Both edges belong to the minority spin.", "The gap with spin–orbit coupling is HSE06's, less the 0.03 eV that the coupling takes from the gap in r²SCAN on this structure.", "The remaining notes are on the crystal's structure and ground state.", "The crystal's structure is within 0.1 Å of space group P2_1.", "The crystal's relaxation began in space group P2_1/c with 40 atoms in the primitive cell, and didn't keep that symmetry.", "Started from a learned potential's guess instead, DFT relaxes the crystal into another form, with space group P2_1/c and 14.99 Å³ per atom, which is 108 meV per atom lower.", "Another structure of this formula, one from the Materials Project in space group P2_1/c, lies 117 meV per atom below the crystal.", "The magnetic order is undecided, since a start with parallel spins from this structure ends lower.", "Against the structure on which the magnetic orders were first compared, the lowest one's relaxation shifts atoms by up to 0.54 Å.", "Relaxed from the crystal's structure, a start with parallel spins ends as low or lower, so the magnetic order is in doubt."]}, "run_times": {"this_property": ["HSE06 single point with band energies (40 atoms, 16 k-points, bands at 4 k-points, spin-polarised): 1.8 min on 32 vCPUs (AMD EPYC)."]}}